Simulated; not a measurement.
{"formula": "W2Se3S", "space_group": "P-6m2", "property": "phonon spectrum", "method": {"name": "harmonic phonons by finite displacements in r²SCAN+rVV10", "program": "The DFT code for the forces and phonopy 4.13 for the interpolation, with our own scripts for the force constants and sums", "known_error": "In our tests of r²SCAN on insulators without moments, the highest optical frequency at Γ, without any longitudinal shift, was typically 1.3% from the measured one (91 crystals) and the entropy at 298 K 1.2% (62), with nine in ten within about 6 and 4%, but one soft polar mode was 30% too low."}, "notes": ["The force constants are from frozen waves at 4 distinct wavevectors, on a superlattice that is at least 6 Å across. One 10.5 Å across wasn't run, since it might have passed our limits on one calculation's memory, time or number of runs.", "The LO–TO splitting is from Born charges and ε∞ found by perturbation theory with r²SCAN.", "The sums over the modes are given whether or not the crystal survives to each temperature, and leave out anharmonicity and thermal expansion.", "An instability between the calculated wavevectors could be missed, as could a weak one to a uniform strain.", "The Debye temperature is that of a Debye spectrum with the same mean frequency, and can lie far from the usual one, which rests on the sound waves.", "The dispersion's lines are in the reciprocal axes of the conventional cell, and run from Γ up to the wave that doubles the primitive cell. A point with * is interpolated, which is least sure for the lowest branches, and can make a real mode imaginary. At ζ = 0 the longitudinal modes have their shift for that direction. On a superlattice under 10 Å across, a low mode with * can be off by half or more, as one was in our test of HfVGe.", "The values leave out spin–orbit coupling."], "caution": "Some of these results are doubtful; see the notes after them.", "structure": {"cell": {"a": 3.265, "c": 25.983}, "sites": [["W", "1a", 0, 0, 0], ["W", "1b", 0, 0, 0.5], ["W", "2h", "1/3", "2/3", 0.2543], ["Se", "2g", 0, 0, 0.1897], ["Se", "2g", 0, 0, 0.3188], ["Se", "2h", "1/3", "2/3", 0.0646], ["S", "2h", "1/3", "2/3", 0.441]], "relaxed_in": "r²SCAN+rVV10", "starting_structure": "a calculated one from the Alexandria database"}, "values": {"has_imaginary_modes": false, "highest_frequency_cm-1": 423, "optical_frequencies_at_gamma_cm-1": [15, 15, 16, 16, 23, 23, 26, 28, 39, 176, 176, 176, 176, 177, 177, 250, 250, 250, 250, 250, 250, 252, 254, 255, 286, 286, 311, 312, 313, 340, 340, 418, 423], "frequencies_at_zone_boundary_cm-1": {"A": [8, 8, 9, 9, 14, 15, 20, 20, 22, 22, 34, 38, 176, 176, 176, 176, 177, 177, 250, 250, 250, 250, 250, 250, 252, 254, 255, 286, 286, 312, 312, 313, 340, 340, 418, 423], "M": [102, 102, 103, 125, 127, 129, 130, 130, 131, 132, 137, 167, 196, 196, 197, 216, 218, 220, 237, 237, 237, 245, 245, 245, 264, 264, 264, 269, 269, 269, 308, 323, 331, 353, 356, 400], "L": [102, 102, 103, 125, 127, 128, 130, 131, 131, 132, 137, 167, 196, 196, 197, 216, 218, 220, 237, 237, 237, 245, 245, 245, 264, 264, 264, 269, 269, 269, 308, 323, 331, 353, 356, 400]}, "dispersion_cm-1": {"(ζ, 0, 0)": {"ζ = 0": [0, 0, 0, 15, 15, 16, 16, 23, 23, 26, 28, 39, 176, 176, 176, 176, 177, 177, 250, 250, 250, 250, 250, 251, 252, 254, 255, 286, 286, 311, 313, 313, 340, 340, 418, 423], "ζ = 1/4*": [70, 72, 73, 79, 80, 80, 86, 86, 102, 103, 103, 123, 186, 187, 187, 205, 206, 207, 229, 230, 230, 248, 248, 248, 270, 271, 272, 287, 287, 288, 297, 315, 333, 347, 388, 409], "ζ = 1/2": [102, 102, 103, 125, 127, 129, 130, 130, 131, 132, 137, 167, 196, 196, 197, 216, 218, 220, 237, 237, 237, 245, 245, 245, 264, 264, 264, 269, 269, 269, 308, 323, 331, 353, 356, 400]}, "(ζ, ζ, 0)": {"ζ = 0": [0, 0, 0, 15, 15, 16, 16, 23, 23, 26, 28, 39, 176, 176, 176, 176, 177, 177, 250, 250, 250, 250, 250, 251, 252, 254, 255, 286, 286, 311, 313, 313, 340, 340, 418, 423], "ζ = 1/3*": [126, 126, 127, 133, 133, 133, 141, 142, 142, 142, 164, 166, 209, 209, 209, 214, 215, 216, 218, 218, 218, 250, 250, 250, 257, 257, 257, 270, 270, 270, 320, 324, 329, 344, 346, 397], "ζ = 1/2": [102, 102, 103, 125, 127, 129, 130, 130, 131, 132, 137, 167, 196, 196, 197, 216, 218, 220, 237, 237, 237, 245, 245, 245, 264, 264, 264, 269, 269, 269, 308, 323, 331, 353, 356, 400]}, "(0, 0, ζ)": {"ζ = 0": [0, 0, 0, 15, 15, 16, 16, 23, 23, 26, 28, 39, 176, 176, 176, 176, 177, 177, 250, 250, 250, 250, 250, 250, 252, 254, 255, 286, 286, 312, 313, 313, 340, 340, 418, 423], "ζ = 1/4*": [4, 4, 7, 12, 12, 19, 19, 21, 22, 22, 32, 39, 176, 176, 176, 176, 177, 177, 250, 250, 250, 250, 250, 250, 252, 254, 255, 286, 286, 312, 313, 313, 340, 340, 418, 423], "ζ = 1/2": [8, 8, 9, 9, 14, 15, 20, 20, 22, 22, 34, 38, 176, 176, 176, 176, 177, 177, 250, 250, 250, 250, 250, 250, 252, 254, 255, 286, 286, 312, 312, 313, 340, 340, 418, 423]}}, "density_of_states": {"bin_width_cm-1": 25, "percent_of_modes": [0, 2, 3, 6, 11, 9, 2, 7, 11, 15, 14, 3, 4, 6, 2, 1, 2]}, "mean_frequency_cm-1": 212, "mean_frequency_by_element_cm-1": {"W": 168, "Se": 204, "S": 324}, "debye_temperature_of_the_mean_frequency_K": 407, "widest_gap_cm-1": 9, "branch_groups": [{"branches": 12, "range_cm-1": [0, 167], "kinetic_energy_percent": {"W": 64, "Se": 31}}, {"branches": 24, "range_cm-1": [176, 423], "kinetic_energy_percent": {"Se": 59, "S": 23, "W": 18}}], "zero_point_energy_meV_per_atom": 39.5, "vibrational_free_energy_meV_per_atom": {"50 K": 39, "100 K": 36, "200 K": 22, "298 K": -3, "600 K": -121, "1000 K": -335}, "vibrational_entropy_J_per_K_mol_atoms": {"50 K": 2.3, "100 K": 8.2, "200 K": 19.8, "298 K": 28.4, "600 K": 45.0, "1000 K": 57.5}, "isochoric_heat_capacity_J_per_K_mol_atoms": {"50 K": 4.8, "100 K": 12.7, "200 K": 20.2, "298 K": 22.6, "600 K": 24.3, "1000 K": 24.7}, "isochoric_specific_heat_at_298_K_J_per_g_K": 0.213, "mean_on_site_force_constant_N_per_m": {"W": 385, "Se": 212, "S": 210}, "rms_displacement_along_one_axis_at_298_K_Å": {"W": 0.064, "Se": 0.071, "S": 0.073}, "rms_displacement_along_one_axis_at_0_K_Å": {"W": 0.027, "Se": 0.035, "S": 0.044}, "rms_displacement_by_axis_at_298_K_Å": {"W": {"c": 0.063, "perpendicular to c": 0.064}, "Se": {"c": 0.068, "perpendicular to c": 0.072}, "S": {"c": 0.07, "perpendicular to c": 0.074}}}, "ground_state": {"method": "r²SCAN+rVV10", "program": "dft", "energy_above_hull_meV_per_atom": 10, "magnetic_order": "none"}, "notes_on_the_results": {"notes": ["The optical frequencies at Γ are without the shift of the longitudinal modes, which takes none above the highest.", "The zone's boundary is listed only where a wave doubles the cell. The softest mode there has 54% of its kinetic energy on W and 46% on Se, and moves the atoms mostly perpendicular to c.", "The displacements are rough, since they rest on long waves that slide layers, chains or molecules past one another.", "The remaining notes are on the crystal's structure and ground state.", "At its size, the gap in r²SCAN+rVV10 is typically 20 to 40% too narrow, by our tests, and can be under half the real one."]}, "run_times": {"this_property": ["r²SCAN+rVV10 single point (12 atoms, 384 k-points): 50 s on 4 vCPUs (AMD EPYC).", "r²SCAN+rVV10 single point, 44 runs: from 44 s (12 atoms, 384 k-points) to 2.4 min (24 atoms, 192 k-points) on 16 vCPUs (AMD EPYC), summing to 76 min.", "r²SCAN DFPT permittivity and Born charges with their ground state (12 atoms, 288 k-points, further k-points of its own for the field's response): 61 s on 16 vCPUs (AMD EPYC).", "phonopy, phonon spectrum and thermal properties from given force constants (12 atoms): 3 s on 4 vCPUs (AMD EPYC).", "phonopy, phonon density of states from given force constants (12 atoms): 2 s on 4 vCPUs (AMD EPYC).", "phonopy, phonon dispersion from given force constants (12 atoms): 2 s on 4 vCPUs (AMD EPYC).", "Together these used 21 vCPU-hours."]}}